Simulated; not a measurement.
{"property": "binding of a point defect to a dislocation", "host": "BAs", "host_structure": "zinc-blende", "dislocation": "90° Shockley partial", "burgers_vector": "1/6⟨112⟩, 1.95 Å long", "line": "⟨110⟩", "glide_plane": "{111}", "core": "As core", "form": "glide set, with the double-period reconstruction", "defect": "Ge in place of As", "series": ["Substitutes for As, and its vacancy, at the 90° Shockley partial (As core; double period) in BAs, by defect", "Ge in place of As at the dislocations of BAs, by dislocation"], "definition": "The defect's energy in the perfect crystal less that at its best place found at the core, each over the same cell without it, so that a positive value means attraction. The defect is defined by the atoms added and removed, and may take any shape. The main value has the Fermi level 15% of the way up each method's own gap, which is about as near to the middle as the clean cores stay neutral in both r²SCAN and HSE06, and on each side the charge that HSE06 makes stable there, among those found. The cores' own bands keep their filling.", "cell": "A periodic cell of 576 atoms, 13.5 Å long along the line, has two straight dislocations of opposite sign, joined by a ribbon of intrinsic stacking fault. Each lies 17 Å from the nearest other, and the cell was strained to cancel its mean stress, except along the line. The two cores are chemically unlike, and can carry opposite charges, which shifts each one's electrostatic potential. One dislocation takes the defect.", "method": "Plane-wave PAW DFT in our DFT code, at 0 K, with no vibrations or spin–orbit coupling. Every run has a cutoff of 330 eV (the middle of its fade, and below the program's default for many elements), with our DFT code's larger frozen core for As, and Gaussian smearing of 0.01 eV. r²SCAN relaxed the structures, at its own lattice. The values in HSE06 and a dielectric-dependent r²SCAN hybrid (10.7% exact exchange, which is 1/ε∞ in r²SCAN) are single points on those. Each supercell's energy follows our DFT code's search for lower electronic states, magnetic ones included. The reference is a perfect supercell of 576 atoms with the same length along the line. Forces are under 0.02 eV/Å, at the k-point (¼, ¼, ¼). Charged cells have Kumagai and Oba's correction, with r²SCAN's static permittivity (a mean of 9.4), and the two cells are aligned by the potential at the atoms farthest from the cores. A charge counts only where our own test finds its carriers bound to the defect, and not spread through the cell or along a core. A carrier that only a hybrid's own relaxation would trap is missed.", "search": "At the core the learned potential PET-MAD made 64 relaxations, from unlike sites and from random leaps. At each charge of the main search another learned potential relaxed 42 starts. DFT relaxed 22 structures: the lowest of those and some sites picked for their strain or bonding, and at other charges its own lowest and some with a bond opened. The perfect crystal was searched likewise, with 3 in DFT.", "known_errors": "This kind of calculation missed its small check against measurements. In Si, r²SCAN binds neutral O 44% and neutral B 90% more strongly than measured, and neutral Au 53% more weakly, though measurements average over sites. A weaker check of sites, mostly against images of nitride alloys, passed with 9 of 10: in eight cases in GaN, AlN and diamond (four from one experiment) r²SCAN puts the solute on the observed side of the core, as its size alone would, and in GaN it picks the dislocation that gathers more Al, but not the one that gathers more Mg. Binding energies in other hosts, and the charge levels, are unchecked. In 15 repeats, a cell with 1.8 times the atoms changed r²SCAN's binding by 0.025 eV (3%) on average, and by up to 0.08 eV (20%) for a charged dopant in GaAs. In 5, a longer line changed it by 0.016 eV (1%) on average. In 29 random cases, two searches from different seeds, one twice as wide and neither with exchanges of atoms, gave main values within 0.05 eV in 25. For a vacancy and an interstitial in SiC they differed by 0.6 and 0.7 eV (19 and 66%). In 6 cases the energy at some charge differed by over 0.1 eV, so the other charges and the levels are less sure. On 67 bindings in 14 semiconductors, r²SCAN in VASP differed by 0.024 eV (2%) on average, and at most by 0.18 eV (43%), for Cu in InP. That leaves out five in which VASP ended in another spin state, and those in which it gave no value. In 58 tests of r²SCAN, PBEsol and RPBE on small cells, these settings gave forces within 0.5% of those at 600 eV with the default cores.", "doubts": ["A charged defect's binding here includes the electrostatic potential of a charged line, which depends on the distance to the other core, and in a real crystal on its screening.", "Some of these results are doubtful; see the notes after them."], "charge": {"at_the_core": -1, "in_the_perfect_crystal": -1}, "binding_energy_eV": {"r²SCAN": 1.14, "HSE06": 1.22, "dielectric-dependent r²SCAN hybrid": 1.2}, "agreement": "All find attraction. They span 0.08 eV, or 7% of their mean size.", "by_charge": {"+1": {"r²SCAN at the core": "leaves holes in a band", "r²SCAN in the perfect crystal": "leaves holes in a band"}, "0": {"r²SCAN at the core": "leaves holes in a band", "r²SCAN in the perfect crystal": "leaves holes in a band"}, "−1": {"r²SCAN at the core": "3 B + 1 As at 2.03–2.54 Å, 0.0 μB", "r²SCAN in the perfect crystal": "4 B at 2.07 Å, 0.0 μB", "binding_eV": {"r²SCAN": 1.14, "HSE06": 1.22}}, "−2": {"r²SCAN at the core": "3 B + 1 As at 2.03–2.57 Å, 1.0 μB, but not stable while the clean core is neutral, so the core itself may hold these carriers", "r²SCAN in the perfect crystal": "not calculated"}, "−3": {"r²SCAN at the core": "3 B + 1 As at 2.03–2.68 Å, 0.0 μB, but not stable while the clean core is neutral, so the core itself may hold these carriers", "r²SCAN in the perfect crystal": "not calculated"}}, "charge_levels": {"about": "Transitions between the charges that count, in eV above the perfect crystal's valence edge, so with no shallow, hydrogen-like ones. HSE06 has only the charges that r²SCAN makes stable, or nearly so, in or near its gap, at the core or in the crystal. The core's are given only within the window in which the clean core stays neutral, as judged by the clean array's bands and by opening a bond to trap two carriers. Here it's narrowed by a deeper trap, which separate runs found by relaxing a guest's charged form without the guest.", "r²SCAN": {"crystal's_gap": 1.4, "in_the_perfect_crystal": "none found", "window": [0.11, 0.23], "at_the_core": "none found", "binding_eV_with_the_Fermi_level_at_the_window's_ends": [1.14, 1.14]}, "HSE06": {"crystal's_gap": 1.84, "in_the_perfect_crystal": "none found", "window": [0.13, 0.6], "at_the_core": "none found", "binding_eV_with_the_Fermi_level_at_the_window's_ends": [1.22, 1.22]}}, "by_place": {"about": "r²SCAN's binding at each unlike place that it relaxed, with the charge −1 there and in the perfect crystal. It leaves out 1 where the defect didn't hold that charge or the other dislocation changed, which may be lower.", "columns": ["x from the core's middle (Å)", "y", "the clean site's volume (% over the crystal's)", "nearest atoms", "binding (eV)"], "rows": [[-0.1, -0.9, 10.3, "3 B + 1 As at 2.03–2.54 Å", 1.14], [-0.1, -0.9, 9.6, "3 B + 1 As at 2.03–2.54 Å", 1.13], [2.9, -0.9, 12.3, "3 B + 1 As at 2.04–2.52 Å", 0.91], [-2.4, -0.9, 12.9, "3 B + 1 As at 2.03–2.52 Å", 0.91], [-1.7, -3.6, -6.0, "4 B at 2.02–2.06 Å", 0.26], [-7.7, 7.6, 0.3, "4 B at 2.07–2.08 Å", 0.02, "between the dislocations"]]}, "structures_in_r²SCAN": {"about": "Of the main states. Atoms are given in Å from the guest, with z along the line, and at the core y normal to {111}. The crystal's nearest neighbours are 2.07 Å apart. A Löwdin charge depends on its basis, and suits only a comparison of the two places.", "clean_core": {"period_ang": 6.77, "in_6.77_ang_of_line": {"rings_of_3_4_5_or_7_atoms": {"5": 4, "7": 8}, "atoms_without_their_four_usual_neighbours": {"As bonded to 1 As and 3 B": 4}}, "shortest_and_longest_bonds_ang": {"B–As": [2.02, 2.24], "As–As": [2.54, 2.55]}, "least_and_greatest_bond_angle_deg": [94, 134]}, "at_the_core": {"ang_from_the_core's_middle": 0.9, "side": "the extra half-plane's (compressed)", "clean_site's_Voronoi_volume_percent_over_the_crystal's": 10.3, "clean_site's_neighbours": {"As": 1, "B": 3}, "electron's_potential_energy_at_the_clean_site_over_the_far_atoms'_eV": -0.87, "nearest_atoms": "3 B + 1 As at 2.03–2.54 Å", "ang_off_its_site": 0.04, "host_atoms_that_moved_over_0.3_bonds": 0, "Lowdin_charge_e": 0.4, "moment_added_to_the_cell_muB": 0.0, "charge_correction_eV": 0.08, "atoms": ["Ge 0.00 0.00 0.00", "B 0.98 0.90 1.54", "B 0.28 -2.01 -0.30", "B -0.35 0.88 -1.86", "As -2.27 0.03 1.14", "As -2.30 0.19 -2.11", "As -1.61 -2.71 -0.40", "As 2.92 0.18 1.27", "As 1.24 -2.69 1.35", "As 0.44 2.93 1.37", "B -3.25 0.88 -0.44", "As 0.66 0.00 3.37", "As 0.65 0.00 -3.38", "B -2.53 -1.98 1.27", "As 0.18 2.90 -2.03", "As 1.24 -2.71 -1.99", "B -0.73 3.59 -0.32", "B 0.36 -2.00 3.07", "As 2.93 0.03 -2.25"]}, "in_the_perfect_crystal": {"nearest_atoms": "4 B at 2.07 Å", "ang_off_its_site": 0.0, "host_atoms_that_moved_over_0.3_bonds": 0, "Lowdin_charge_e": 0.41, "moment_added_to_the_cell_muB": 0.0, "charge_correction_eV": 0.09, "atoms": ["Ge 0.00 0.00 0.00", "B -0.98 0.69 -1.69", "B -0.98 0.69 1.69", "B 1.96 0.69 0.00", "B 0.00 -2.07 0.00", "As -0.01 0.01 3.38", "As -0.01 0.01 -3.38", "As -1.94 -2.76 0.00", "As -2.92 0.01 1.70", "As 1.96 2.75 0.00", "As -2.92 0.01 -1.70", "As -0.98 2.75 -1.70", "As -0.98 2.75 1.70", "As 2.93 0.01 1.68", "As 0.97 -2.76 1.68", "As 2.93 0.01 -1.68", "As 0.97 -2.76 -1.68"]}}, "notes_on_the_results": {"doubts": ["With the guest replaced by As again, the dislocation relaxed up to 0.07 eV below the clean cell in r²SCAN. In every method such a fall is taken off the binding of each state whose core has changed in that way, which the main one's hasn't. A state that is only about halfway there is unsure by the whole fall, and a level includes any difference between its two charges' falls."]}, "run_times": ["r²SCAN relaxation of the host alone in the dipole's cell, with a search for lower electronic states, in our DFT code (576 atoms): 20 s on one H100.", "a search of a defect's sites and shapes, with the learned potential PET-MAD, 2 runs (576 atoms): 265 to 386 s each on 16 vCPUs (AMD EPYC).", "r²SCAN relaxation of the defect in the dipole's cell, with a search for lower electronic states, in our DFT code, 22 runs (576 atoms): 20 to 49 s each on one H100.", "relaxations with a learned potential, and not DFT, 8 runs (576 atoms): 3 to 10 s each on one shared H100.", "r²SCAN relaxation of the host after the guest has left, in the dipole's cell, with a search for lower electronic states, in our DFT code, 4 runs (576 atoms): 23 to 32 s each on one H100.", "HSE06 single point of the defect in the dipole's cell, with a search for lower electronic states, in our DFT code, 3 runs (576 atoms): 35 to 43 s each on one H100.", "HSE06 single point of the host alone in the dipole's cell, with a search for lower electronic states, in our DFT code (576 atoms): 34 s on one H100.", "r²SCAN relaxation of carriers that the clean core traps, in the dipole's cell, with a search for lower electronic states, in our DFT code, 2 runs (576 atoms): 22 s each on one H100.", "HSE06 single point of carriers that the clean core traps, in the dipole's cell, with a search for lower electronic states, in our DFT code (576 atoms): 34 s on one H100.", "dielectric-dependent r²SCAN hybrid single point of the defect in the dipole's cell, with a search for lower electronic states, in our DFT code (576 atoms): 46 s on one H100.", "dielectric-dependent r²SCAN hybrid single point of the host alone in the dipole's cell, with a search for lower electronic states, in our DFT code (576 atoms): 42 s on one H100.", "r²SCAN relaxation of the host alone in the perfect supercell, with a search for lower electronic states, in our DFT code (576 atoms): 20 s on one H100.", "r²SCAN relaxation of the defect in the perfect supercell, with a search for lower electronic states, in our DFT code, 3 runs (576 atoms): 22 to 51 s each on one H100.", "HSE06 single point of the defect in the perfect supercell, with a search for lower electronic states, in our DFT code (576 atoms): 41 s on one H100.", "HSE06 single point of the host alone in the perfect supercell, with a search for lower electronic states, in our DFT code (576 atoms): 38 s on one H100.", "dielectric-dependent r²SCAN hybrid single point of the defect in the perfect supercell, with a search for lower electronic states, in our DFT code (576 atoms): 53 s on one H100.", "dielectric-dependent r²SCAN hybrid single point of the host alone in the perfect supercell, with a search for lower electronic states, in our DFT code (576 atoms): 47 s on one H100."]}